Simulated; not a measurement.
{"formula": "Cs3MnO3", "space_group": "P-1", "property": "surface energy and band edges", "of": {"face": "(0 0 1)", "termination": "O, with Cs at 0.33 Å beneath it as cut"}, "method": {"name": "r²SCAN+U (U = 1.7 eV on Mn) on a slab, with HSE06 for the band edges that are marked so", "program": "dft", "known_error": "Magnets with a gap are untested, and on ten faces of other crystals ionisation energies were on average 0.8 eV too low in r²SCAN and 0.4 eV off in HSE06, and up to 1.7 and 1.1 too low. No slab in those tests had a U."}, "notes": ["The slab was started in the crystal's magnetic order, and no other was tried at the face.", "The moments are sizes, for each element's outermost atoms, however deep those lie. Each is within a sphere whose radius is about 0.4 of its atom's shortest bond, so a change in that bond at the face changes the value by that alone.", "The cut breaks 15.5 Cs–O (2.96 to 3.22 Å) bonds per nm², for the two new faces together.", "In the slab's middle, the orbitals that have a U started from the crystal's own filling. Near its faces they went on from a thinner slab's, which had started from that too. The free atoms were slightly shaken. The outer ions' other fillings weren't searched, and one may lie lower.", "The slab is bare and stoichiometric. A learned potential (PET-OMat) chose its cut and starting positions, from which r²SCAN+U relaxed it, with its middle held. A reconstruction may have been missed.", "The remaining notes are on the crystal's structure and ground state.", "In our tests on oxides, the gap in r²SCAN with a U missed measured ones by 0.5 eV on average, and was about as often too wide as too narrow.", "r²SCAN+U can choose the wrong magnetic order, or give one to a crystal that really has none."], "caution": "Some of these results are doubtful; see the notes after them.", "structure": {"cell": {"a": 6.985, "b": 7.404, "c": 7.367, "alpha": 78.3, "beta": 63.3, "gamma": 89.5}, "sites": [["Cs", "2i", 0.0098, 0.1581, 0.1455], ["Cs", "2i", 0.432, 0.9542, 0.2912], ["Cs", "2i", 0.4607, 0.5345, 0.7484], ["Mn", "2i", 0.006, 0.6476, 0.3392], ["O", "2i", 0.141, 0.5998, 0.5243], ["O", "2i", 0.2219, 0.2292, 0.6764], ["O", "2i", 0.2382, 0.7759, 0.0948]], "relaxed_in": "r²SCAN+U (U = 1.7 eV on Mn)", "starting_structure": "a calculated one from the Open Quantum Materials Database", "slab": {"atoms": 42, "thickness_A": 19.2, "surface_cell": {"a": 6.98, "b": 7.4, "gamma": 89.5}}}, "values": {"surface_energy_J_per_m2": 0.29, "ionisation_energy_eV": 1.59, "electron_affinity_eV": -0.48, "ionisation_energy_hse06_eV": 2.26, "electron_affinity_hse06_eV": -0.9, "tensile_surface_stress_averaged_over_directions_N_per_m": 0.4, "outer_atoms_move_out_from_slab_middle_A": {"O": -0.11}, "moment_within_spheres_of_topmost_atoms_μB": {"Mn": 3.13}, "their_moment_within_spheres_in_the_crystal_μB": {"Mn": 3.14}}, "ground_state": {"method": "r²SCAN+U", "program": "dft", "energy_above_hull_meV_per_atom": 0, "magnetic_order": "antiferromagnetic"}, "notes_on_the_results": {"notes": ["The ionisation energy lies outside the usual range, so it may be wrong.", "Relaxing moves Cs atoms by up to 2.1 Å, so the values are of a face that has rearranged, and may no longer end as it was cut.", "The slab's lowest empty level lies 1.1 eV below the crystal's conduction band. It isn't counted as a state of the face, since it is bound by under 0.7 eV, if at all, and so probably spreads into the vacuum.", "In HSE06 the crystal and the slab may have their open shells in different states, so its band edges are less sure."]}, "run_times": {"this_property": ["The learned potential PET-OMat, first guess at the structure, which DFT may not use (14 atoms): 10 s on 4 vCPUs (AMD EPYC).", "The learned potential PET-OMat, screening and relaxations of candidate slabs, 3 runs (at most 96 atoms): from 48 s (1 face) to 9.8 min (16 faces) on 16 vCPUs (AMD EPYC), summing to 12 min.", "r²SCAN+U relaxation in a fixed cell, 10 runs (spin-polarised): from 24 s (14 atoms, 36 k-points, 5 steps) to 2.6 min (42 atoms, 9 k-points, cell with vacuum, 7 steps) on 16 vCPUs (Intel Xeon), summing to 14 min.", "r²SCAN+U single point, 13 runs (spin-polarised): from 19 s (28 atoms, 9 k-points, cell with vacuum) to 2.4 min (42 atoms, 20 k-points, cell with vacuum) on 16 vCPUs, summing to 9.9 min.", "r²SCAN+U single point with band energies, 3 runs (42 atoms, spin-polarised, cell with vacuum): from 2.1 min (9 k-points, bands at 20 k-points) to 5.2 min (20 k-points, bands at 20 k-points) on 16 vCPUs (Intel Xeon), summing to 10 min.", "r²SCAN+U single point with band energies (14 atoms, 3×3×3 k-mesh, bands at 1 k-point, spin-polarised): 50 s on 4 vCPUs (Intel Xeon).", "HSE06 single point with band energies (14 atoms, 3×3×3 k-mesh, bands at 3 k-points, spin-polarised): 58 s on 16 vCPUs (Intel Xeon).", "HSE06 single point, 3 runs (28 atoms, spin-polarised, cell with vacuum): from 15 min (4 k-points) to 49 min (9 k-points) on 16 vCPUs, summing to 84 min.", "Together these used 35 vCPU-hours.", "These runs were for 3 cuts of its faces together."]}}